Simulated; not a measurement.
{"material": "amorphous SiO₂/largely crystalline HfO₂ with an oxide layer of 75% Mg and 25% La", "family": "dipole layers between amorphous silica and largely crystalline hafnia", "design": {"dopant": "La", "codopant": "Mg", "share": 75}, "added_cations_1e14_per_cm2": {"La": 1.81, "Mg": 5.44}, "method": "Learned potentials made this structure. NEP89 quenched the two films, and PET-MAD relaxed them, and then, with every mass set to 25 u, melted the middle of the stack at 5000 K, held it at 3200 K for 4.5 ps, cooled it to 1400 K in 9 ps and then to 100 K, and relaxed it. r²SCAN at 500 eV (PAW, Γ point, dipole correction) then relaxed it for up to 12 steps, towards 0.12 eV/Å. Atoms tagged 0 stayed where the potentials put them, and those tagged 2 moved as one body. The undoped stacks' and crystalline oxides' values were calculated beforehand in the DFT code, with the same PAW files. A threshold shift is the vacuum step of a blank, which is the same stack with a layer of HfO₂, less this stack's.", "check_against_measurements": "This method missed its check: for six elements, differences between mean shifts were 0.32 V off, where 0.25 was allowed and predicting no change gives 0.44. That supports a large change's direction, and not its size. The other quantities are unchecked.", "limits": "There is no silicon channel, gate metal or fixed charge, and the layer was put at the interface by hand. The potentials have no explicit long-range electrostatics. PET-MAD's energies favour large dipoles more than r²SCAN's do, so it probably exaggerates differences between layers. The slab's free faces can set its gap. The melt's height is fixed by an assumed volume for each oxide, which the added thickness mostly repeats.", "note": "This is one small glass. Its step scatters from glass to glass by 0.6 to 1.2 V, depending on the layer, so only the mean of many is a prediction. A state's shares are as the DFT code divides it among the atoms, and another division would give other shares.", "zero_of_the_shifts": "The blank only adds HfO₂ to HfO₂, which should shift nothing, yet its vacuum step lies 0.26 ± 0.05 V from that of the stack with no layer, for an unknown cause. So the zero of these shifts is unsure by about that much, and those from the blank were mostly more negative than the measured ones.", "threshold_shift_of_all_cells_V": {"mean": -0.414, "standard_error": 0.083, "cells": 127, "mean_from_the_stack_with_no_layer": -0.152}, "r2SCAN": {"vacuum_step_hafnia_less_silica_eV": -1.724, "slab_gap_eV": 3.675, "highest_filled_state_shares": {"O": 0.95, "Si": 0.04, "Hf": 0.0, "Mg": 0.01, "La": 0.0}, "lowest_empty_state_shares": {"O": 0.4, "Si": 0.0, "Hf": 0.6, "Mg": 0.0, "La": 0.0}, "threshold_shift_V": 0.756, "largest_force_left_eV_per_angstrom": 0.081, "dopants": {"La": {"effective_coordination_number": 4.63, "oxygen_bond_angstrom": 2.381, "share_of_its_oxygens_on_Si": 0.64, "share_of_its_oxygens_on_Hf": 0.36}, "Mg": {"effective_coordination_number": 3.95, "oxygen_bond_angstrom": 1.993, "share_of_its_oxygens_on_Si": 0.5, "share_of_its_oxygens_on_Hf": 0.55}}, "Si_O_Si_bridges": 42, "oxygens_on_one_Si": 12, "O_O_bonds": 0}, "structure_from_the_learned_potentials": {"cell_angstrom": [10.5, 10.5, 28.0], "elements": "O O O Si O O Si O O Si Si Si O O Si Si O Si O Si O Si Si Si O O Si O Si O O O Si Si O O Si O O Si O O Si O O O O O O O O O O Si O Si Si O O Si O O O O O O O O Si O O O O Hf Hf O O O O O O O O Hf Hf O O Hf O O O Hf O O O O Hf Hf O O O O Hf O Hf O O O Hf O Hf Hf O O O O O Hf Hf Hf O O O Hf Hf O O Hf O Hf O O O Hf O Hf O O O O Hf O Hf O O Mg Mg O Mg O Mg Mg O O La O La O Mg O O", "tags": "01101111001111000100001000001101110101111011110100001100111001111000101021211221222121121211111111222211122221221211122112212211122222112112221111111111111111111", "positions_angstrom": [[9.99, 1.163, 5.207], [4.573, 1.655, 12.764], [2.65, 0.6, 14.114], [6.334, 0.602, 6.997], [10.338, 8.329, 9.177], [9.104, 5.564, 15.506], [8.84, 1.858, 13.696], [1.177, 7.596, 11.403], [8.33, 4.993, 7.699], [7.31, 4.896, 8.964], [0.482, 1.81, 9.112], [5.61, 9.532, 9.114], [6.351, 1.138, 10.803], [8.509, 2.471, 12.144], [10.016, 8.405, 7.588], [2.273, 7.023, 6.817], [2.165, 5.665, 5.919], [7.816, 6.463, 11.375], [5.89, 4.426, 8.283], [10.462, 2.546, 5.996], [2.137, 4.033, 7.988], [7.879, 7.685, 5.774], [1.458, 3.846, 11.419], [8.198, 4.75, 6.083], [9.816, 9.944, 7.087], [5.176, 10.099, 6.445], [4.969, 8.501, 6.667], [7.59, 0.715, 5.978], [9.303, 4.005, 15.9], [7.094, 6.164, 9.935], [8.616, 7.689, 7.211], [1.972, 1.111, 8.92], [7.618, 3.676, 11.569], [0.16, 7.117, 10.258], [2.608, 6.528, 8.342], [7.9, 3.714, 9.949], [9.007, 10.452, 5.762], [0.701, 3.015, 10.205], [2.569, 4.732, 10.518], [5.283, 2.155, 11.337], [2.583, 0.421, 11.418], [3.49, 7.952, 6.222], [6.861, 9.137, 11.864], [9.248, 7.064, 11.063], [5.998, 3.552, 11.748], [5.299, 0.136, 18.023], [8.546, 9.016, 5.01], [7.942, 5.108, 12.241], [6.987, 0.029, 8.362], [0.841, 7.789, 6.866], [8.214, 6.169, 5.24], [1.482, 3.083, 5.635], [6.229, 8.869, 10.397], [2.921, 1.376, 12.766], [6.249, 7.796, 5.929], [5.566, 3.624, 6.884], [1.982, 5.225, 9.097], [7.011, 7.51, 12.331], [9.991, 0.783, 9.844], [2.477, 4.132, 6.403], [10.492, 2.224, 7.579], [9.373, 3.12, 14.596], [4.026, 2.27, 10.297], [4.267, 10.392, 9.321], [2.216, 2.797, 12.449], [5.664, 2.043, 7.197], [4.088, 3.887, 6.256], [4.992, 8.235, 8.256], [3.189, 0.918, 9.939], [6.736, 4.058, 5.836], [0.454, 5.768, 9.402], [9.41, 3.754, 5.653], [3.538, 0.481, 20.976], [9.016, 0.514, 18.834], [2.126, 5.737, 21.461], [5.122, 9.719, 15.577], [7.765, 7.378, 17.348], [8.747, 2.239, 22.941], [8.749, 9.235, 22.942], [2.974, 4.342, 17.042], [1.011, 0.488, 21.176], [6.262, 3.989, 21.176], [0.689, 9.238, 22.988], [6.262, 5.97, 17.662], [10.042, 0.487, 22.568], [10.194, 5.748, 18.518], [10.03, 0.817, 13.488], [2.127, 9.237, 21.462], [5.598, 4.01, 17.623], [8.748, 5.739, 22.943], [7.694, 0.527, 17.24], [9.12, 3.979, 18.871], [10.118, 2.296, 19.088], [2.625, 9.266, 19.309], [7.605, 2.234, 19.292], [0.568, 4.82, 12.267], [3.57, 7.356, 18.894], [6.282, 2.035, 17.628], [8.79, 7.482, 20.984], [3.497, 9.235, 22.934], [8.79, 0.483, 20.985], [0.688, 2.238, 22.989], [9.104, 7.529, 15.377], [5.214, 7.818, 17.734], [1.393, 5.651, 16.949], [6.263, 0.49, 21.176], [3.537, 3.985, 20.978], [1.009, 3.987, 21.173], [4.79, 7.487, 22.563], [10.432, 0.411, 17.375], [7.378, 9.238, 21.469], [2.125, 2.238, 21.461], [7.679, 9.227, 19.193], [5.936, 2.238, 22.989], [2.389, 5.688, 19.298], [2.467, 0.445, 17.275], [8.145, 3.651, 17.044], [4.79, 0.486, 22.562], [10.042, 3.987, 22.567], [1.095, 9.324, 17.744], [2.376, 2.337, 19.236], [1.012, 7.487, 21.175], [6.263, 7.489, 21.178], [3.845, 4.038, 18.892], [4.79, 3.987, 22.562], [5.937, 5.737, 22.99], [7.344, 8.503, 15.244], [6.601, 9.281, 17.139], [4.895, 5.8, 19.163], [7.377, 2.239, 21.468], [3.495, 2.236, 22.932], [3.497, 5.739, 22.933], [0.69, 5.736, 22.988], [10.042, 7.487, 22.567], [5.54, 5.811, 15.729], [9.095, 7.467, 18.862], [3.539, 7.483, 20.976], [4.878, 2.272, 19.135], [10.228, 8.008, 16.954], [8.787, 3.986, 20.985], [7.378, 5.738, 21.47], [5.937, 9.24, 22.989], [3.625, 0.681, 18.942], [8.278, 9.839, 11.66], [2.278, 7.543, 17.372], [5.803, 0.664, 14.169], [8.157, 0.85, 10.335], [5.788, 9.604, 12.94], [0.822, 6.446, 13.223], [7.694, 5.673, 19.286], [4.625, 4.027, 15.876], [1.012, 2.083, 17.688], [10.138, 7.984, 13.81], [0.177, 3.806, 16.828], [0.098, 9.746, 12.08], [4.999, 2.06, 15.904], [5.342, 7.778, 14.404], [10.301, 9.157, 19.258], [3.661, 0.556, 15.762], [7.482, 1.39, 14.33], [1.461, 6.054, 15.111]]}, "structure_after_r2SCAN": {"cell_angstrom": [10.5, 10.5, 28.0], "elements": "O O O Si O O Si O O Si Si Si O O Si Si O Si O Si O Si Si Si O O Si O Si O O O Si Si O O Si O O Si O O Si O O O O O O O O O O Si O Si Si O O Si O O O O O O O O Si O O O O Hf Hf O O O O O O O O Hf Hf O O Hf O O O Hf O O O O Hf Hf O O O O Hf O Hf O O O Hf O Hf Hf O O O O O Hf Hf Hf O O O Hf Hf O O Hf O Hf O O O Hf O Hf O O O O Hf O Hf O O Mg Mg O Mg O Mg Mg O O La O La O Mg O O", "tags": "01101111001111000100001000001101110101111011110100001100111001111000101021211221222121121211111111222211122221221211122112212211122222112112221111111111111111111", "positions_angstrom": [[9.99, 1.163, 5.207], [4.526, 1.704, 12.648], [2.575, 0.593, 13.957], [6.334, 0.602, 6.997], [10.333, 8.339, 9.176], [8.853, 5.707, 15.279], [8.82, 1.884, 13.627], [1.163, 7.588, 11.384], [8.33, 4.993, 7.699], [7.31, 4.896, 8.964], [0.494, 1.799, 9.084], [5.635, 9.542, 9.085], [6.337, 1.183, 10.726], [8.478, 2.471, 12.07], [10.016, 8.405, 7.588], [2.273, 7.023, 6.817], [2.165, 5.665, 5.919], [7.799, 6.475, 11.364], [5.89, 4.426, 8.283], [10.462, 2.546, 5.996], [2.137, 4.033, 7.988], [7.879, 7.685, 5.774], [1.408, 3.869, 11.379], [8.198, 4.75, 6.083], [9.816, 9.944, 7.087], [5.176, 10.099, 6.445], [4.969, 8.501, 6.667], [7.59, 0.715, 5.978], [9.111, 4.173, 15.716], [7.074, 6.164, 9.932], [8.616, 7.689, 7.211], [1.977, 1.112, 8.826], [7.597, 3.7, 11.537], [0.148, 7.114, 10.234], [2.608, 6.528, 8.342], [7.916, 3.721, 9.93], [9.007, 10.452, 5.762], [0.707, 3.014, 10.158], [2.536, 4.765, 10.517], [5.261, 2.2, 11.233], [2.566, 0.468, 11.305], [3.49, 7.952, 6.222], [6.87, 9.166, 11.808], [9.243, 7.039, 11.046], [5.972, 3.591, 11.678], [5.113, 0.333, 17.814], [8.546, 9.016, 5.01], [7.91, 5.122, 12.234], [6.987, 0.029, 8.362], [0.841, 7.789, 6.866], [8.214, 6.169, 5.24], [1.482, 3.083, 5.635], [6.275, 8.857, 10.342], [2.884, 1.413, 12.648], [6.249, 7.796, 5.929], [5.566, 3.624, 6.884], [1.966, 5.232, 9.081], [7.022, 7.551, 12.314], [10.011, 0.779, 9.837], [2.477, 4.132, 6.403], [10.492, 2.224, 7.579], [9.269, 3.213, 14.475], [4.015, 2.316, 10.182], [4.283, 10.398, 9.283], [2.182, 2.841, 12.405], [5.664, 2.043, 7.197], [4.088, 3.887, 6.256], [4.992, 8.235, 8.256], [3.201, 0.946, 9.836], [6.736, 4.058, 5.836], [0.435, 5.772, 9.365], [9.41, 3.754, 5.653], [3.369, 0.695, 20.759], [8.841, 0.722, 18.623], [1.956, 5.951, 21.244], [4.984, 9.893, 15.4], [7.58, 7.562, 17.153], [8.577, 2.453, 22.724], [8.579, 9.449, 22.725], [2.788, 4.498, 16.848], [0.841, 0.702, 20.959], [6.092, 4.203, 20.959], [0.519, 9.452, 22.771], [6.081, 6.166, 17.482], [9.873, 0.701, 22.351], [10.019, 5.968, 18.348], [10.06, 0.904, 13.434], [1.957, 9.451, 21.244], [5.421, 4.211, 17.433], [8.578, 5.953, 22.726], [7.515, 0.719, 17.052], [8.948, 4.172, 18.659], [9.95, 2.497, 18.899], [2.442, 9.477, 19.092], [7.437, 2.448, 19.092], [0.473, 4.82, 12.201], [3.394, 7.578, 18.675], [6.112, 2.234, 17.436], [8.62, 7.696, 20.767], [3.327, 9.449, 22.717], [8.621, 0.697, 20.768], [0.519, 2.452, 22.772], [8.906, 7.681, 15.187], [5.044, 8.021, 17.543], [1.215, 5.826, 16.833], [6.093, 0.704, 20.959], [3.368, 4.199, 20.761], [0.84, 4.201, 20.956], [4.621, 7.701, 22.346], [10.248, 0.623, 17.164], [7.209, 9.452, 21.252], [1.955, 2.452, 21.244], [7.509, 9.425, 18.995], [5.767, 2.452, 22.772], [2.209, 5.9, 19.069], [2.291, 0.661, 17.065], [7.944, 3.81, 16.845], [4.62, 0.7, 22.344], [9.873, 4.201, 22.35], [0.905, 9.532, 17.521], [2.201, 2.546, 19.032], [0.842, 7.701, 20.958], [6.094, 7.703, 20.961], [3.679, 4.234, 18.686], [4.621, 4.201, 22.345], [5.767, 5.951, 22.773], [7.177, 8.684, 15.061], [6.432, 9.47, 16.925], [4.702, 6.007, 18.96], [7.207, 2.453, 21.251], [3.326, 2.45, 22.715], [3.328, 5.953, 22.716], [0.52, 5.95, 22.771], [9.873, 7.701, 22.35], [5.348, 6.007, 15.544], [8.919, 7.687, 18.655], [3.37, 7.697, 20.76], [4.702, 2.468, 18.933], [10.02, 8.222, 16.755], [8.618, 4.2, 20.768], [7.208, 5.952, 21.253], [5.767, 9.454, 22.772], [3.446, 0.886, 18.728], [8.27, 9.898, 11.639], [2.094, 7.748, 17.162], [5.758, 0.739, 14.017], [8.182, 0.952, 10.366], [5.725, 9.677, 12.787], [0.609, 6.473, 13.128], [7.512, 5.867, 19.081], [4.45, 4.209, 15.684], [0.838, 2.279, 17.485], [9.991, 8.087, 13.655], [-0.047, 4.027, 16.7], [0.106, 9.8, 12.012], [4.877, 2.248, 15.71], [5.116, 7.923, 14.226], [10.137, 9.377, 19.05], [3.552, 0.733, 15.602], [7.467, 1.367, 14.228], [1.23, 6.181, 14.992]]}, "run_times": ["melt and quench of 2 cells with the learned potential PET-MAD, 64 runs (161 atoms): 1,964 to 5,217 s each on 4 vCPUs (AMD EPYC, Intel Xeon).", "r²SCAN relaxation, 127 runs (161 atoms): 102 to 968 s each on 16 vCPUs (AMD EPYC, Intel Xeon).", "HSE06 single point, 4 runs (161 atoms): 380 to 702 s each on 16 vCPUs (AMD EPYC, Intel Xeon)."]}